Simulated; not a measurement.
{"formula": "YTi3Bi4", "space_group": "Fmmm", "property": "relaxed structure and formation energy", "method": {"name": "r²SCAN", "program": "dft", "known_error": "On compounds other than oxides and halides in our tests, it missed measured formation enthalpies by 0.06 eV per atom and volumes by 1.6% on average. Its competing phases and elements may have used any of our builds. Put on one zero, their energies agreed within 0.13 meV per atom in nine of ten, but about one magnetic run in fifty ended in another state."}, "notes": ["A learned potential took the relaxation's first steps, and DFT finished it. No distortion of lower symmetry was looked for, except any that an order of spins or orbitals brings, so the crystal may be unstable against one.", "The values with spin–orbit coupling rest on a further run, with no atom moved. All the others leave it out. In our tests on four compounds of Pb, formation energies lay 0.12 eV per atom below measured enthalpies on average without the coupling, and 0.03 below with it.", "The hull is built from a list of measured and predicted phases of these elements, in the same method. Most of those were relaxed by a learned potential and then loosely by DFT, which in a few left the potential's cell as it was.", "In our tests the cohesive energies of 22 transition metals missed by 0.4 eV per atom on average, and a compound carries its elements' errors in proportion.", "Without spin–orbit coupling, which lowers free atoms of Tl, Pb, Bi and Po, the cohesive energy is too high.", "The states at the Fermi level are averaged over about 0.1 eV.", "A label such as Ti1 counts that element's sites, in the structure's order.", "Our list of phases has no other structure of this formula, so none was compared."], "values": {"formation_energy_eV_per_atom": -0.479, "energy_above_hull_meV_per_atom": 0, "cohesive_energy_eV_per_atom": 3.89, "band_gap_eV": 0.0, "states_at_fermi_level_per_eV_per_atom": 0.37, "unenhanced_sommerfeld_coefficient_mJ_per_K2_per_mol_of_atoms": 0.88, "density_g_per_cm3": 9.4, "volume_Å3_per_atom": 23.6, "magnetic_order": "none", "formation_energy_with_spin_orbit_eV_per_atom": -0.436, "band_gap_with_spin_orbit_eV": 0.0, "states_at_fermi_level_with_spin_orbit_per_eV_per_atom": 0.42, "dimensions_of_bonding": 3, "is_polar": false, "nearest_neighbours_Å": {"Ti–Bi": 2.9, "Y–Bi": 3.13}, "neighbours": {"Y": "9 Bi at 3.13 to 3.54 Å", "Ti1": "6 Bi (2 at 2.90, 2 at 2.91 and 2 at 2.99 Å) and 4 Ti at 2.97 Å", "Ti2": "6 Bi (2 at 2.91, 2 at 2.93 and 2 at 3.05 Å) and 4 Ti (2 at 2.94 and 2 at 2.97 Å)", "Bi1": "6 Ti (2 at 2.90 and 4 at 2.93 Å) and 2 Bi at 3.37 Å", "Bi2": "6 Ti (2 at 2.99 and 4 at 3.05 Å), 1 Y at 3.13 Å and 1 Bi at 3.46 Å", "Bi3": "3 Ti at 2.91 Å, 4 Bi (1 at 3.27, 2 at 3.50 and 1 at 3.56 Å) and 4 Y (1 at 3.30, 2 at 3.37 and 1 at 3.54 Å)"}, "shortest_distances_of_other_pairs_Å": {"Y–Ti": 3.87, "Y–Y": 4.0}, "lowest_mixture_of_other_formulas": [{"formula": "Ti8Bi9", "space_group": "P4/nmm", "share_of_atoms": 0.49, "formation_energy_eV_per_atom": -0.227, "structure_is_from": "the Materials Project"}, {"formula": "Ti5Bi4", "space_group": "I4/m", "share_of_atoms": 0.26, "formation_energy_eV_per_atom": -0.259, "structure_is_from": "Alexandria"}, {"formula": "YBi", "space_group": "Fm-3m", "share_of_atoms": 0.25, "formation_energy_eV_per_atom": -1.128, "structure_is_from": "the Materials Project"}], "energy_above_that_mixture_meV_per_atom": -18}, "structure": {"cell": {"a": 5.872, "b": 10.343, "c": 24.874}, "sites": [["Y", "8i", 0, 0, 0.1955], ["Ti", "8i", 0, 0, 0.4073], ["Ti", "16j", 0.25, 0.25, 0.0961], ["Bi", "8h", 0, 0.3304, 0], ["Bi", "8i", 0, 0, 0.0696], ["Bi", "16m", 0, 0.1583, 0.3106]], "relaxed_in": "r²SCAN", "before_relaxation": {"source": "a guess, made by putting other elements into another crystal's structure, and relaxing or resizing it with learned potentials", "space_group": "Fmmm", "cell": {"a": 5.886, "b": 10.354, "c": 25.19}, "sites": [["Y", "8i", 0, 0, 0.1965], ["Ti", "8i", 0, 0, 0.4079], ["Ti", "16j", 0.25, 0.25, 0.0962], ["Bi", "8h", 0, 0.3299, 0], ["Bi", "8i", 0, 0, 0.0728], ["Bi", "16m", 0, 0.1584, 0.3112]]}}, "notes_on_the_results": {"notes": ["The formation energy is relative to hcp Y (ferromagnetic in r²SCAN, unlike the real metal; the moments lower that metal by about 40 meV per Y atom), ω-Ti (lower in r²SCAN than its usual form) and rhombohedral Bi.", "The relaxed crystal is itself among the listed phases, one built by analogy with a form of CaTi₃Bi₄.", "No lower state came from starting with parallel or opposed spins."]}, "run_times": {"relaxation_and_ground_state": ["The learned potential PET-MAD, first guess at the structure, which DFT may not use (16 atoms): 19 s on 4 vCPUs (Intel Xeon).", "r²SCAN single point, 2 runs (16 atoms): 20 s (96 k-points, light settings) and 37 s (36 k-points, spin-polarised) on 4 vCPUs (AMD EPYC).", "r²SCAN single point, 10 runs: from 11 s to 26 s (both of those: 16 atoms, 96 k-points, spin-polarised, light settings) on 16 vCPUs (AMD EPYC), summing to 3.1 min.", "r²SCAN relaxation (16 atoms, 120 k-points, 6 steps): 22 s on 16 vCPUs (AMD EPYC).", "r²SCAN single point with band energies (16 atoms, 120 k-points, bands at 143 k-points): 33 s on 16 vCPUs (AMD EPYC).", "r²SCAN single point with density of states (16 atoms, 75 k-points, 600-point k-mesh for the density of states): 20 s on 16 vCPUs (AMD EPYC).", "r²SCAN+SOC single point with density of states (16 atoms, 75 k-points, 600-point k-mesh for the density of states): 64 s on 16 vCPUs (AMD EPYC).", "Together these used 91 vCPU-minutes."]}}